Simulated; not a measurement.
{"formula": "PdGe2", "space_group": "Fm-3m", "property": "optical response and colour of a metal", "method": {"name": "r²SCAN", "program": "dft", "known_error": "In our tests on 21 metals, its reflectance near 633 nm missed the measured one by 4 percentage points in the median, but by 19 to 28 in copper, TiN and AuAl₂, and in an earlier test by 38 in VN."}, "notes": ["The spectrum is that of independent particles, without local fields or spin–orbit coupling. The free electrons' damping isn't calculated, but taken as 0.1 eV. The transitions between bands are smeared by 0.1 eV, and their lifetimes, which would smooth peaks and dips, are left out.", "A reflectance is a flat surface's at normal incidence, and the colour is that of its mirror reflection in daylight. They and ε are means over polarisations. The film is free-standing and has that mean ε, and the sunlight is AM1.5G. The sphere is far smaller than the wavelength, and a value for a range is a mean over photon energy. The dip is the lowest clear local minimum from 390 to 750 nm, and its place is only rough.", "The lowest plasmon is taken as the first energy at which ε₁ rises through zero with an ε₂ under 2, or under 5 if that zero is sharp. The strongest peak of energy loss can lie far higher. Over 8 eV ε₁ often grazes zero, so the plasmon can be many eV wide, and another zero could have counted. Its energy hasn't been tested against measurement."], "caution": "The crystal's structure or ground state is in some doubt; see the notes after the results.", "structure": {"cell": {"a": 6.012}, "sites": [["Pd", "4a", 0, 0, 0], ["Ge", "8c", 0.25, 0.25, 0.25]], "relaxed_in": "r²SCAN", "starting_structure": "a guess, made by putting other elements into a known structure and scaling its cell"}, "values": {"unscreened_plasma_energy_of_free_electrons_eV": 6.83, "lowest_plasmon_eV": 17.25, "interband_onset_eV": null, "reflectance_percent": {"450 nm": 61, "550 nm": 63, "633 nm": 58, "650 nm": 58}, "permittivity_at_633_nm": {"ε1": -2.4, "ε2": 22}, "dip_in_reflectance": {"wavelength_nm": 630, "reflectance_percent": 58}, "interband_ε2": {"0.5 eV": 38, "0.75 eV": 36, "1 eV": 29, "1.25 eV": 21, "1.5 eV": 21, "2 eV": 23, "3 eV": 13, "5 eV": 7.1}, "plasmonic_quality_−ε1/ε2_at_633_nm": 0.11, "colour_CIELAB": {"L*": 83, "a*": -5, "b*": 1, "C*": 5}, "sunlight_absorbed_by_an_opaque_piece_percent": 33, "daylight_through_a_10_nm_film_percent": 17, "absorption_of_a_small_sphere_in_water_um2_per_um3": {"400 to 700 nm": 15, "700 to 1350 nm": 5.0}, "mean_interband_ε2_from_800_to_2500_nm": 29}, "ground_state": {"method": "r²SCAN", "program": "dft", "energy_above_hull_meV_per_atom": 150, "magnetic_order": "none"}, "notes_on_the_results": {"notes": ["The mean ε₁ first rises through zero at 4.33 eV, but with an ε₂ of 8.5 that is too damped to count as a plasmon. The lowest zero that is sharp, or has little loss, is the plasmon at 17.25 eV.", "Up to 8 eV, the mean ε₂ of the transitions between bands has local peaks of 38 at 0.5 eV, 26 at 2.2 eV, 10 at 4.5 eV and 9.8 at 5.8 eV. It is already over 1 at 0.3 eV, the lowest energy that is looked at, so no onset is given. A clear window, in which it stays under 1 just above the plasmon, is looked for only where the plasmon lies under 5 eV.", "Between 0.5 and 5 eV, a small sphere of it in water absorbs with its most prominent peak at 4.10 eV, where its cross-section for each volume is 57 μm² per μm³ and ε is −2.0 + 7.4i. By 5 eV that cross-section has risen further, to 71. The sphere's plasmon needs ε₁ near −3.5 and a small ε₂.", "The remaining notes are on the crystal's structure and ground state.", "Another structure of this formula, one built by analogy with a form of PtGe₂, in space group Pnnm, lies 45 meV per atom below the crystal."]}, "run_times": {"this_property": ["r²SCAN single point with independent-particle optics (3 atoms, 10×10×10 k-mesh, 22 empty bands): 36 s on 4 vCPUs (AMD EPYC)."]}}